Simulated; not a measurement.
{"series": "CH2C(CH)CH2* → CH2C(C)CH2* + H*, on the clean faces of conductors", "what_changes": "the face", "about": "These values are gathered from the members' own records, and the series may have further members that aren't given here. A pair of members is compared in the methods that have both. The methods disagree on it if two put it in opposite orders, each by more than any stated margin, and it's otherwise too close to tell if one is within that margin. Signs are counted likewise. A percentage is null where the mean size is within the margin. Agreement between methods doesn't show that they're right.", "quantities": [{"quantity": "the reaction's energy, in eV", "methods_and_checks": ["Plane-wave PAW DFT. rev-vdW-DF2 made the structures and vibrations, from starts that learned potentials proposed, and r²SCAN+rVV10, optB88-vdW and RPBE are single points on those structures. optB88-vdW is close kin to rev-vdW-DF2, so their agreement shows little, and RPBE has no dispersion, so it binds large fragments too weakly. A star marks what is adsorbed. Each fragment is alone in its cell on a clean face, where a film that grows is crowded and rough. Energies are electronic, with no zero-point energy unless they say so. Against 9 binding energies of H, O and small molecules on Ru, Rh and Ir, derived from measurements, the mean absolute error was 0.33 eV (29% of the mean size) in rev-vdW-DF2, 0.49 (43%) in r²SCAN+rVV10, 0.33 (29%) in optB88-vdW and 0.29 (25%) in RPBE. In rev-vdW-DF2, all of them were too strong. RPBE's error is mostly that of NH₃ and two alkanes, which it binds too weakly or not at all. In rev-vdW-DF2, 7 differences between them of over 0.2 eV (0.61 on average) were 25% off, and 100% had the right sign. So rev-vdW-DF2 missed our pass mark (0.2 eV and 25%, with differences under 50% off and 85% right in sign). Trends between faces are barely tested. No measured case had a halogen, a precursor or a large ligand, or was on Mo or a compound."], "members": [{"member": "Mo(111)", "rev-vdW-DF2": -0.5, "r²SCAN+rVV10": -0.56, "optB88-vdW": -0.43, "RPBE": -0.4}, {"member": "NiAl(100)", "rev-vdW-DF2": 0.43, "r²SCAN+rVV10": 0.46, "optB88-vdW": 0.37, "RPBE": 0.5}, {"member": "Ni₂Al₃(10-11)", "rev-vdW-DF2": 0.19, "r²SCAN+rVV10": 0.07, "optB88-vdW": 0.14, "RPBE": 0.22}, {"member": "Ru(0001)", "rev-vdW-DF2": -0.33, "r²SCAN+rVV10": -0.38, "optB88-vdW": -0.29, "RPBE": -0.29}, {"member": "Ru(10-11)", "rev-vdW-DF2": -0.55, "r²SCAN+rVV10": -0.65, "optB88-vdW": -0.46, "RPBE": -0.59}, {"member": "Ru(10-15)", "rev-vdW-DF2": -0.76, "r²SCAN+rVV10": -0.81, "optB88-vdW": -0.8, "RPBE": -0.77}, {"member": "RuAl(100)", "rev-vdW-DF2": 0.48, "r²SCAN+rVV10": 0.59, "optB88-vdW": 0.44, "RPBE": 0.51}, {"member": "RuAl(110)", "rev-vdW-DF2": -0.03, "r²SCAN+rVV10": -0.12, "optB88-vdW": 0.02, "RPBE": 0.0}, {"member": "tetragonal MoSi₂(112)", "rev-vdW-DF2": -0.06, "r²SCAN+rVV10": -0.06, "optB88-vdW": -0.13, "RPBE": -0.22}, {"member": "β-Mo₂N(001)", "note": "CH2C(CH)CH2* had the program's warning on its electronic state: density in vacuum.", "rev-vdW-DF2": -0.18, "r²SCAN+rVV10": -0.1, "optB88-vdW": -0.09, "RPBE": -0.14}, {"member": "ε-TaN(10-11)", "rev-vdW-DF2": -0.27, "r²SCAN+rVV10": -0.23, "optB88-vdW": -0.28, "RPBE": -0.29}, {"member": "η₂-CuAl(001)", "rev-vdW-DF2": 0.63, "r²SCAN+rVV10": 0.73, "optB88-vdW": 0.58, "RPBE": 0.7}, {"member": "θ-CuAl₂(001)", "note": "CH2C(CH)CH2* moves an atom of the slab by 0.87 Å, so it doesn't simply lie on the face as that was cut. CH2C(C)CH2* moves an atom of the slab by 0.76 Å, so it doesn't simply lie on the face as that was cut.", "rev-vdW-DF2": 0.48, "r²SCAN+rVV10": 0.6, "optB88-vdW": 0.41, "RPBE": 0.47}], "agreement": {"margin": 0.05, "all methods but RPBE": {"on_each_member's_sign": {"agree": 12, "disagree": 0, "too_close_to_tell": 1}, "on_each_pair's_order": {"agree": 70, "disagree": 1, "too_close_to_tell": 7}}, "all methods": {"on_each_member's_sign": {"agree": 12, "disagree": 0, "too_close_to_tell": 1}, "on_each_pair's_order": {"agree": 70, "disagree": 2, "too_close_to_tell": 6}}, "r²SCAN+rVV10 against rev-vdW-DF2": {"on_each_member's_sign": {"agree": 12, "disagree": 0, "too_close_to_tell": 1}, "on_each_pair's_order": {"agree": 71, "disagree": 0, "too_close_to_tell": 7}, "mean_difference": 0.000769, "mean_absolute_difference_as_percent_of_the_mean_size": 19.4, "mean_absolute_difference_in_changes_between_members_as_percent_of_their_mean_size": 18.9}, "optB88-vdW against rev-vdW-DF2": {"on_each_member's_sign": {"agree": 12, "disagree": 0, "too_close_to_tell": 1}, "on_each_pair's_order": {"agree": 71, "disagree": 0, "too_close_to_tell": 7}, "mean_difference": -0.00385, "mean_absolute_difference_as_percent_of_the_mean_size": 14.9, "mean_absolute_difference_in_changes_between_members_as_percent_of_their_mean_size": 13.4}, "RPBE against rev-vdW-DF2": {"on_each_member's_sign": {"agree": 12, "disagree": 0, "too_close_to_tell": 1}, "on_each_pair's_order": {"agree": 71, "disagree": 1, "too_close_to_tell": 6}, "mean_difference": 0.0131, "mean_absolute_difference_as_percent_of_the_mean_size": 13.3, "mean_absolute_difference_in_changes_between_members_as_percent_of_their_mean_size": 13.1}}}, {"quantity": "the barrier, as the rise from the reactants to the highest of them, the top and the products, in eV", "methods_and_checks": ["Plane-wave PAW DFT. rev-vdW-DF2 made the structures and vibrations, from starts that learned potentials proposed, and r²SCAN+rVV10, optB88-vdW and RPBE are single points on those structures. optB88-vdW is close kin to rev-vdW-DF2, so their agreement shows little, and RPBE has no dispersion, so it binds large fragments too weakly. A star marks what is adsorbed. Each fragment is alone in its cell on a clean face, where a film that grows is crowded and rough. Energies are electronic, with no zero-point energy unless they say so. Against 15 barriers of small molecules on Ru, Rh, Ir and NiAl, derived from measurements (three are those of functionals that match molecular beams, one of them RPBE), the mean absolute error was 0.41 eV (46% of the mean size) in rev-vdW-DF2, 0.50 (55%) in r²SCAN+rVV10, 0.35 (39%) in optB88-vdW and 0.16 (18%) in RPBE. On average rev-vdW-DF2 put the 7 from the gas 0.56 eV (77%) too low, the 5 splittings on the surface 0.29 eV (31%) too low and the 3 recombinations 0.28 eV (22%) too high. In rev-vdW-DF2, 29 differences between them of over 0.2 eV (0.87 on average) were 58% off, and 86% had the right sign. So rev-vdW-DF2 missed our pass mark (0.2 eV and 25%, with differences under 50% off and 85% right in sign). RPBE met it. Trends between faces are barely tested. No measured case had a halogen, a precursor or a large ligand, or was on Mo or a silicide."], "members": [{"member": "Mo(111)", "rev-vdW-DF2": 0.34, "r²SCAN+rVV10": 0.32, "optB88-vdW": 0.46, "RPBE": 0.47}, {"member": "NiAl(100)", "rev-vdW-DF2": 1.78, "r²SCAN+rVV10": 1.87, "optB88-vdW": 1.8, "RPBE": 1.87}, {"member": "Ni₂Al₃(10-11)", "rev-vdW-DF2": 1.7, "r²SCAN+rVV10": 1.74, "optB88-vdW": 1.7, "RPBE": 1.76}, {"member": "Ru(0001)", "rev-vdW-DF2": 0.27, "r²SCAN+rVV10": 0.26, "optB88-vdW": 0.3, "RPBE": 0.3}, {"member": "Ru(10-11)", "rev-vdW-DF2": 0.26, "r²SCAN+rVV10": 0.23, "optB88-vdW": 0.33, "RPBE": 0.22}, {"member": "Ru(10-15)", "rev-vdW-DF2": 0.03, "r²SCAN+rVV10": 0.02, "optB88-vdW": 0.03, "RPBE": 0.04}, {"member": "RuAl(100)", "rev-vdW-DF2": 1.3, "r²SCAN+rVV10": 1.29, "optB88-vdW": 1.35, "RPBE": 1.43}, {"member": "RuAl(110)", "rev-vdW-DF2": 0.58, "r²SCAN+rVV10": 0.63, "optB88-vdW": 0.63, "RPBE": 0.66}, {"member": "tetragonal MoSi₂(112)", "rev-vdW-DF2": 1.25, "r²SCAN+rVV10": 1.37, "optB88-vdW": 1.24, "RPBE": 1.13}, {"member": "β-Mo₂N(001)", "note": "CH2C(CH)CH2* had the program's warning on its electronic state: density in vacuum. The top had the program's warning on its electronic state: density in vacuum.", "rev-vdW-DF2": 0.19, "r²SCAN+rVV10": 0.2, "optB88-vdW": 0.25, "RPBE": 0.21}, {"member": "ε-TaN(10-11)", "rev-vdW-DF2": 0.8, "r²SCAN+rVV10": 0.91, "optB88-vdW": 0.8, "RPBE": 0.78}, {"member": "η₂-CuAl(001)", "rev-vdW-DF2": 1.47, "r²SCAN+rVV10": 1.49, "optB88-vdW": 1.52, "RPBE": 1.62}, {"member": "θ-CuAl₂(001)", "note": "CH2C(CH)CH2* moves an atom of the slab by 0.87 Å, so it doesn't simply lie on the face as that was cut. CH2C(C)CH2* moves an atom of the slab by 0.76 Å, so it doesn't simply lie on the face as that was cut.", "rev-vdW-DF2": 1.67, "r²SCAN+rVV10": 1.79, "optB88-vdW": 1.66, "RPBE": 1.72}], "agreement": {"margin": 0.05, "all methods but RPBE": {"on_each_member's_sign": {"agree": 12, "disagree": 0, "too_close_to_tell": 1}, "on_each_pair's_order": {"agree": 73, "disagree": 1, "too_close_to_tell": 4}}, "all methods": {"on_each_member's_sign": {"agree": 12, "disagree": 0, "too_close_to_tell": 1}, "on_each_pair's_order": {"agree": 73, "disagree": 1, "too_close_to_tell": 4}}, "r²SCAN+rVV10 against rev-vdW-DF2": {"on_each_member's_sign": {"agree": 12, "disagree": 0, "too_close_to_tell": 1}, "on_each_pair's_order": {"agree": 74, "disagree": 0, "too_close_to_tell": 4}, "mean_difference": 0.0369, "mean_absolute_difference_as_percent_of_the_mean_size": 5.5, "mean_absolute_difference_in_changes_between_members_as_percent_of_their_mean_size": 8.5}, "optB88-vdW against rev-vdW-DF2": {"on_each_member's_sign": {"agree": 12, "disagree": 0, "too_close_to_tell": 1}, "on_each_pair's_order": {"agree": 74, "disagree": 0, "too_close_to_tell": 4}, "mean_difference": 0.0331, "mean_absolute_difference_as_percent_of_the_mean_size": 4.0, "mean_absolute_difference_in_changes_between_members_as_percent_of_their_mean_size": 5.7}, "RPBE against rev-vdW-DF2": {"on_each_member's_sign": {"agree": 12, "disagree": 0, "too_close_to_tell": 1}, "on_each_pair's_order": {"agree": 74, "disagree": 0, "too_close_to_tell": 4}, "mean_difference": 0.0438, "mean_absolute_difference_as_percent_of_the_mean_size": 8.0, "mean_absolute_difference_in_changes_between_members_as_percent_of_their_mean_size": 11.6}}}]}